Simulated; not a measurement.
{"material": "amorphous SiO₂/largely crystalline HfO₂ with an oxide layer of 75% C and 25% Ag", "family": "dipole layers between amorphous silica and largely crystalline hafnia", "design": {"dopant": "C", "codopant": "Ag", "share": 25}, "added_cations_1e14_per_cm2": {"Ag": 1.81, "C": 5.44}, "method": "Learned potentials made this structure. NEP89 quenched the two films, and PET-MAD relaxed them, and then, with every mass set to 25 u, melted the middle of the stack at 5000 K, held it at 3200 K for 4.5 ps, cooled it to 1400 K in 9 ps and then to 100 K, and relaxed it. r²SCAN at 500 eV (PAW, Γ point, dipole correction) then relaxed it for up to 12 steps, towards 0.12 eV/Å. Atoms tagged 0 stayed where the potentials put them, and those tagged 2 moved as one body. The undoped stacks' and crystalline oxides' values were calculated beforehand in the DFT code, with the same PAW files. A threshold shift is the vacuum step of a blank, which is the same stack with a layer of HfO₂, less this stack's. In trials with C alone, no chain of bonds joined the silica to the hafnia in 12 of 16 cells. The shift of such a cell is that of two separate faces with the oxide between them, and not of a bonded gate stack. About half of the carbon was free CO₂.", "check_against_measurements": "This method missed its check: for six elements, differences between mean shifts were 0.32 V off, where 0.25 was allowed and predicting no change gives 0.44. That supports a large change's direction, and not its size. The other quantities are unchecked. No measured shift was compared for Ag. No measured shift was compared for C.", "limits": "There is no silicon channel, gate metal or fixed charge, and the layer was put at the interface by hand. The potentials have no explicit long-range electrostatics. PET-MAD's energies favour large dipoles more than r²SCAN's do, so it probably exaggerates differences between layers. The slab's free faces can set its gap. The melt's height is fixed by an assumed volume for each oxide, which the added thickness mostly repeats.", "note": "This is one small glass. Its step scatters from glass to glass by 0.6 to 1.2 V, depending on the layer, so only the mean of many is a prediction. A state's shares are as the DFT code divides it among the atoms, and another division would give other shares.", "zero_of_the_shifts": "The blank only adds HfO₂ to HfO₂, which should shift nothing, yet its vacuum step lies 0.26 ± 0.05 V from that of the stack with no layer, for an unknown cause. So the zero of these shifts is unsure by about that much, and those from the blank were mostly more negative than the measured ones.", "threshold_shift_of_all_cells_V": {"mean": -0.97, "standard_error": 0.121, "cells": 117, "mean_from_the_stack_with_no_layer": -0.696}, "r2SCAN": {"vacuum_step_hafnia_less_silica_eV": 0.79, "slab_gap_eV": 2.627, "highest_filled_state_shares": {"O": 0.31, "Si": 0.0, "Hf": 0.03, "C": 0.0, "Ag": 0.65}, "lowest_empty_state_shares": {"O": 0.63, "Si": 0.21, "Hf": 0.0, "C": 0.02, "Ag": 0.14}, "threshold_shift_V": -1.586, "largest_force_left_eV_per_angstrom": 1.022, "dopants": {"Ag": {"effective_coordination_number": 4.41, "oxygen_bond_angstrom": 2.427, "share_of_its_oxygens_on_Si": 0.25, "share_of_its_oxygens_on_Hf": 0.5}, "C": {"effective_coordination_number": 2.28, "oxygen_bond_angstrom": 1.2, "share_of_its_oxygens_on_Si": 0.0, "share_of_its_oxygens_on_Hf": 0.43}}, "Si_O_Si_bridges": 48, "oxygens_on_one_Si": 0, "O_O_bonds": 0}, "structure_from_the_learned_potentials": {"cell_angstrom": [10.5, 10.5, 30.0], "elements": "O Si O O Si O O O Si O O O Si Si O O Si O O Si Si Si O O O O O O O Si Si O O Si O Si Si O Si O O O O O O O Si O O Si O Si O Si O Si O O O Si O O O Si O O Si Si O O O O O O Hf O O Hf O Hf O Hf O O Hf O O O O O O Hf O O Hf Hf O O Hf O Hf O O O O O O Hf Hf Hf O Hf O Hf Hf O Hf O O O O Hf O O O Hf Hf O O Hf O O O Hf O O Hf O O O Hf O O O C O O C O O C O C O O Ag O O O C Ag O O C O", "tags": "111010011110011110000000011011011100110100001000111110100110100100001011222122221211212122112121111122112111112221121122112212211222121112221221111111111111111111111", "positions_angstrom": [[0.442, 8.441, 12.492], [9.737, 9.458, 12.09], [5.978, 6.185, 9.198], [5.727, 4.44, 7.414], [4.13, 8.194, 11.771], [9.86, 3.636, 6.014], [4.069, 10.345, 7.752], [7.527, 7.895, 10.52], [0.707, 1.568, 11.941], [6.856, 3.897, 9.802], [5.641, 8.036, 12.431], [3.89, 1.062, 5.41], [5.192, 7.603, 6.198], [6.139, 1.207, 10.989], [1.981, 9.121, 16.063], [3.238, 5.721, 9.204], [1.636, 5.968, 9.325], [2.062, 2.992, 5.763], [9.553, 6.292, 6.172], [6.739, 4.906, 8.571], [4.602, 10.347, 6.207], [10.162, 10.208, 6.64], [0.714, 2.523, 7.95], [4.682, 3.587, 5.326], [3.867, 2.398, 7.668], [8.311, 8.962, 12.762], [2.22, 1.277, 12.404], [0.279, 1.008, 5.842], [8.936, 2.329, 9.325], [8.51, 8.654, 9.46], [3.622, 2.554, 6.049], [1.345, 7.229, 10.321], [4.849, 1.568, 11.91], [6.984, 8.727, 11.807], [6.201, 0.14, 6.375], [4.479, 6.776, 9.042], [1.333, 7.2, 11.946], [0.618, 1.411, 10.343], [4.22, 1.172, 8.694], [3.219, 0.987, 9.955], [7.399, 4.626, 5.438], [4.439, 8.884, 5.5], [8.222, 4.952, 7.885], [5.248, 6.187, 5.403], [5.695, 1.354, 9.423], [1.017, 6.368, 7.879], [5.783, 4.693, 5.821], [9.318, 7.638, 8.507], [0.943, 4.668, 10.057], [0.165, 4.494, 11.491], [3.667, 9.72, 11.929], [3.472, 0.765, 11.55], [10.155, 0.476, 12.564], [8.778, 4.847, 6.338], [6.574, 10.199, 11.283], [7.301, 9.563, 6.877], [8.658, 9.953, 6.099], [0.439, 3.12, 12.318], [2.907, 7.304, 12.418], [10.303, 7.266, 7.263], [7.415, 2.156, 11.482], [10.142, 0.188, 8.194], [4.367, 7.405, 7.568], [8.151, 3.205, 10.426], [7.586, 9.566, 8.48], [0.325, 8.695, 6.609], [10.347, 1.604, 8.961], [0.586, 2.57, 6.334], [9.059, 4.318, 11.175], [6.732, 8.081, 6.475], [9.502, 9.476, 10.475], [4.296, 7.889, 10.194], [8.726, 9.436, 22.66], [5.227, 6.714, 22.859], [1.728, 8.188, 24.245], [10.491, 8.045, 20.81], [3.469, 1.792, 24.669], [10.474, 0.351, 23.139], [5.22, 4.184, 22.662], [10.474, 5.6, 23.146], [7.134, 2.805, 20.606], [5.229, 8.187, 24.249], [3.526, 0.093, 20.998], [10.469, 2.922, 20.147], [6.975, 0.35, 23.146], [3.504, 5.318, 21.043], [6.973, 1.789, 24.674], [6.94, 0.108, 21.054], [10.477, 9.483, 24.612], [1.725, 6.713, 22.857], [7.545, 0.356, 15.084], [8.817, 3.965, 20.56], [1.723, 1.464, 22.853], [5.26, 10.474, 19.014], [8.721, 2.936, 24.25], [1.684, 9.336, 20.506], [10.49, 0.015, 21.054], [7.072, 8.134, 20.698], [6.946, 1.183, 19.371], [6.835, 5.343, 20.847], [1.721, 2.935, 24.246], [6.98, 9.483, 24.622], [1.685, 5.271, 19.085], [8.87, 5.285, 19.105], [3.476, 7.044, 24.669], [3.449, 8.064, 20.815], [10.494, 5.36, 21.073], [5.166, 3.907, 20.537], [5.864, 3.972, 17.405], [1.626, 3.964, 20.565], [10.473, 1.789, 24.67], [3.475, 5.6, 23.144], [8.726, 6.714, 22.858], [5.248, 9.063, 20.554], [3.564, 1.187, 19.179], [8.724, 1.466, 22.857], [0.017, 6.659, 19.396], [1.728, 7.801, 19.0], [3.479, 9.486, 24.62], [10.478, 7.041, 24.673], [4.254, 3.652, 16.291], [8.823, 9.313, 20.47], [5.232, 9.434, 22.664], [5.225, 1.462, 22.86], [8.839, 7.802, 18.908], [8.728, 8.187, 24.247], [6.974, 5.599, 23.147], [3.3, 2.782, 20.436], [5.344, 2.53, 18.867], [3.474, 0.35, 23.143], [6.964, 4.232, 24.623], [1.731, 9.435, 22.659], [4.676, 6.782, 15.04], [5.221, 2.938, 24.248], [5.228, 7.551, 19.079], [8.54, 0.14, 18.954], [3.408, 6.605, 19.397], [8.715, 4.186, 22.665], [6.978, 7.04, 24.674], [1.721, 4.184, 22.663], [7.157, 6.634, 19.19], [10.466, 4.232, 24.619], [3.47, 4.235, 24.62], [9.699, 10.086, 15.457], [8.197, 2.76, 16.69], [8.024, 5.883, 14.495], [7.303, 3.216, 15.837], [1.15, 8.353, 16.305], [4.758, 4.954, 18.9], [9.314, 2.351, 16.409], [7.867, 6.863, 15.098], [2.992, 2.187, 17.455], [8.623, 10.468, 15.284], [1.891, 0.146, 18.968], [3.406, 6.632, 16.967], [0.286, 1.544, 18.073], [7.713, 7.861, 15.663], [0.329, 7.558, 16.522], [7.7, 2.796, 17.927], [4.058, 6.699, 16.006], [7.66, 2.806, 13.717], [2.041, 3.545, 15.963], [0.597, 5.794, 12.375], [3.018, 3.143, 16.543], [6.716, 5.712, 17.423]]}, "structure_after_r2SCAN": {"cell_angstrom": [10.5, 10.5, 30.0], "elements": "O Si O O Si O O O Si O O O Si Si O O Si O O Si Si Si O O O O O O O Si Si O O Si O Si Si O Si O O O O O O O Si O O Si O Si O Si O Si O O O Si O O O Si O O Si Si O O O O O O Hf O O Hf O Hf O Hf O O Hf O O O O O O Hf O O Hf Hf O O Hf O Hf O O O O O O Hf Hf Hf O Hf O Hf Hf O Hf O O O O Hf O O O Hf Hf O O Hf O O O Hf O O Hf O O O Hf O O O C O O C O O C O C O O Ag O O O C Ag O O C O", "tags": "111010011110011110000000011011011100110100001000111110100110100100001011222122221211212122112121111122112111112221121122112212211222121112221221111111111111111111111", "positions_angstrom": [[0.426, 8.457, 12.45], [9.708, 9.461, 12.098], [5.983, 6.19, 9.18], [5.727, 4.44, 7.414], [4.115, 8.176, 11.774], [9.86, 3.636, 6.014], [4.069, 10.345, 7.752], [7.536, 7.862, 10.521], [0.714, 1.57, 11.973], [6.851, 3.885, 9.787], [5.622, 7.998, 12.42], [3.89, 1.062, 5.41], [5.192, 7.603, 6.198], [6.147, 1.167, 10.947], [0.76, 6.666, 14.968], [3.242, 5.719, 9.184], [1.641, 5.965, 9.327], [2.062, 2.992, 5.763], [9.553, 6.292, 6.172], [6.739, 4.906, 8.571], [4.602, 10.347, 6.207], [10.162, 10.208, 6.64], [0.714, 2.523, 7.95], [4.682, 3.587, 5.326], [3.867, 2.398, 7.668], [8.277, 8.98, 12.752], [2.22, 1.243, 12.366], [0.279, 1.008, 5.842], [8.927, 2.337, 9.238], [8.503, 8.649, 9.47], [3.622, 2.554, 6.049], [1.335, 7.221, 10.314], [4.864, 1.539, 11.865], [6.959, 8.696, 11.802], [6.201, 0.14, 6.375], [4.479, 6.776, 9.042], [1.309, 7.198, 11.947], [0.57, 1.418, 10.365], [4.22, 1.172, 8.694], [3.208, 0.987, 9.935], [7.399, 4.626, 5.438], [4.439, 8.884, 5.5], [8.222, 4.952, 7.885], [5.248, 6.187, 5.403], [5.7, 1.335, 9.379], [1.017, 6.368, 7.879], [5.783, 4.693, 5.821], [9.318, 7.638, 8.507], [0.97, 4.651, 10.041], [0.161, 4.476, 11.458], [3.663, 9.702, 11.89], [3.479, 0.749, 11.532], [10.11, 0.493, 12.572], [8.778, 4.847, 6.338], [6.531, 10.141, 11.222], [7.301, 9.563, 6.877], [8.658, 9.953, 6.099], [0.456, 3.13, 12.316], [2.883, 7.294, 12.402], [10.303, 7.266, 7.263], [7.458, 2.052, 11.378], [10.142, 0.188, 8.194], [4.367, 7.405, 7.568], [8.145, 3.162, 10.389], [7.586, 9.566, 8.48], [0.325, 8.695, 6.609], [10.347, 1.604, 8.961], [0.586, 2.57, 6.334], [9.08, 4.28, 11.09], [6.732, 8.081, 6.475], [9.474, 9.492, 10.478], [4.294, 7.877, 10.192], [8.114, 8.06, 22.134], [4.614, 5.338, 22.334], [1.115, 6.812, 23.719], [9.883, 6.665, 20.267], [2.856, 0.416, 24.143], [9.861, -1.025, 22.613], [4.607, 2.808, 22.137], [9.861, 4.224, 22.62], [6.474, 1.424, 20.133], [4.616, 6.811, 23.724], [2.93, -1.27, 20.454], [9.829, 1.564, 19.662], [6.362, -1.026, 22.62], [2.888, 3.931, 20.516], [6.36, 0.413, 24.148], [6.32, -1.275, 20.523], [9.864, 8.107, 24.086], [1.112, 5.337, 22.331], [6.823, -1.448, 15.903], [8.165, 2.6, 20.024], [1.111, 0.088, 22.327], [4.662, 9.108, 18.481], [8.108, 1.56, 23.724], [1.086, 7.946, 19.979], [9.889, -1.365, 20.499], [6.442, 6.749, 20.184], [6.322, -0.184, 18.875], [6.229, 3.956, 20.31], [1.108, 1.559, 23.72], [6.367, 8.107, 24.096], [1.083, 3.882, 18.552], [8.243, 3.953, 18.585], [2.864, 5.668, 24.143], [2.834, 6.68, 20.311], [9.877, 3.992, 20.532], [4.55, 2.522, 20.036], [5.234, 2.637, 16.891], [0.999, 2.594, 20.048], [9.86, 0.413, 24.144], [2.862, 4.224, 22.618], [8.113, 5.338, 22.332], [4.625, 7.702, 20.032], [2.961, -0.193, 18.616], [8.111, 0.09, 22.331], [-0.599, 5.279, 18.858], [1.132, 6.418, 18.455], [2.866, 8.11, 24.095], [9.865, 5.665, 24.148], [3.658, 2.301, 15.727], [8.215, 7.922, 19.975], [4.619, 8.058, 22.138], [4.612, 0.086, 22.334], [8.2, 6.466, 18.384], [8.115, 6.811, 23.721], [6.361, 4.223, 22.622], [2.669, 1.414, 19.845], [4.76, 1.169, 18.306], [2.861, -1.026, 22.617], [6.352, 2.856, 24.098], [1.118, 8.059, 22.134], [4.201, 5.311, 14.466], [4.608, 1.562, 23.723], [4.601, 6.209, 18.547], [7.939, -1.217, 18.467], [2.805, 5.235, 18.899], [8.102, 2.81, 22.14], [6.366, 5.664, 24.149], [1.108, 2.808, 22.137], [6.533, 5.28, 18.68], [9.854, 2.856, 24.094], [2.857, 2.859, 24.095], [9.022, 8.324, 15.978], [7.65, 1.417, 16.361], [7.234, 4.113, 13.764], [6.747, 1.768, 15.486], [0.106, 6.019, 15.669], [4.199, 3.607, 18.401], [8.782, 1.041, 16.015], [7.225, 5.155, 14.284], [2.423, 0.779, 16.833], [7.923, 8.689, 15.991], [1.35, -1.297, 18.406], [2.898, 5.244, 16.384], [-0.495, -0.039, 17.881], [7.261, 6.231, 14.716], [-0.57, 5.334, 16.346], [7.226, 1.501, 17.604], [3.581, 5.263, 15.44], [8.277, 1.538, 13.738], [1.606, 1.866, 15.057], [0.55, 5.791, 12.336], [2.487, 1.639, 15.848], [6.101, 4.375, 16.854]]}, "run_times": ["melt and quench of 2 cells with the learned potential PET-MAD, 64 runs (165 atoms): 2,186 to 5,695 s each on 4 vCPUs (AMD EPYC, Intel Xeon).", "r²SCAN relaxation, 126 runs (165 atoms): 220 to 1,682 s each on 16 vCPUs (AMD EPYC, Intel Xeon).", "HSE06 single point, 4 runs (165 atoms): 579 to 944 s each on 16 vCPUs (AMD EPYC, Intel Xeon)."]}